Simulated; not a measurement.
{"formula": "Co2Ni5Rh5", "space_group": "C2/m", "property": "relaxed structure and formation energy", "method": {"name": "r²SCAN", "program": "dft", "known_error": "On magnetic metals in our tests, it missed measured formation enthalpies by 0.08 eV per atom and volumes by 2% on average. Its competing phases and elements may have used any of our builds. Put on one zero, their energies agreed within 0.13 meV per atom in nine of ten, but about one magnetic run in fifty ended in another state."}, "notes": ["A learned potential took the relaxation's first steps, and DFT finished it. No distortion of lower symmetry was looked for, except any that an order of spins or orbitals brings, so the crystal may be unstable against one.", "The hull is built from a list of measured and predicted phases of these elements, in the same method. Most of those were relaxed by a learned potential and then loosely by DFT, which in a few left the potential's cell as it was.", "In our tests the cohesive energies of 22 transition metals missed by 0.4 eV per atom on average, and a compound carries its elements' errors in proportion.", "The states at the Fermi level are averaged over about 0.1 eV.", "A label such as Ni1 counts that element's sites, in the structure's order.", "The formation energy is relative to ferromagnetic fcc Co (lower in r²SCAN than its usual form), ferromagnetic fcc Ni and fcc Rh.", "Our list of phases has no other structure of this formula, so none was compared.", "r²SCAN puts the magnetic metals Cr, Fe and Co too low in energy beside many of their compounds, so one that has been made can seem unstable, most of all where that element is among its competing phases. In our tests, the formation energies of CoSb, Co₂P, Zr₂Co, HfCo₂, FeGe, FeSi and Cr₃Si lay about 0.1 to 0.2 eV per atom above measured ones, but those of Pt's alloys with Cr or Fe (CrPt₃, FePt, FePt₃ and Fe₃Pt) lay about as far below.", "The calculation leaves out spin–orbit coupling, which is strong on Rh, and can change or remove the moments, and with them the order and any gap.", "r²SCAN can give a metal moments that are too large, or that the real one lacks, and can choose the wrong order."], "structure": {"cell": {"a": 11.01, "b": 3.666, "c": 8.132, "beta": 117.01}, "sites": [["Co", "4i", 0.3315, 0, 0.0003], ["Ni", "2a", 0, 0, 0], ["Ni", "4i", 0.0842, 0, 0.7539], ["Ni", "4i", 0.1658, 0, 0.499], ["Rh", "2d", 0, 0.5, 0.5], ["Rh", "4i", 0.2489, 0, 0.2415], ["Rh", "4i", 0.4201, 0, 0.7556]], "relaxed_in": "r²SCAN", "before_relaxation": {"source": "a calculated one from the Alexandria database", "space_group": "C2/m", "cell": {"a": 11.135, "b": 3.663, "c": 8.234, "beta": 116.87}, "sites": [["Co", "4i", 0.3304, 0, 0.0021], ["Ni", "2a", 0, 0, 0], ["Ni", "4i", 0.0855, 0, 0.7555], ["Ni", "4i", 0.1661, 0, 0.4989], ["Rh", "2d", 0, 0.5, 0.5], ["Rh", "4i", 0.249, 0, 0.2443], ["Rh", "4i", 0.4198, 0, 0.7545]]}}, "values": {"formation_energy_eV_per_atom": 0.018, "energy_above_hull_meV_per_atom": 28, "cohesive_energy_eV_per_atom": 4.97, "band_gap_eV": 0.0, "states_at_fermi_level_per_eV_per_atom": 0.91, "unenhanced_sommerfeld_coefficient_mJ_per_K2_per_mol_of_atoms": 2.14, "density_g_per_cm3": 10.51, "volume_Å3_per_atom": 12.19, "magnetic_order": "ferromagnetic", "kind_of_order_is_decided_in_this_method": true, "net_moment_μB_per_formula_unit": 12.77, "dimensions_of_bonding": 3, "is_polar": false, "nearest_neighbours_Å": {"Co–Rh": 2.51, "Co–Ni": 2.54, "Ni–Rh": 2.55, "Ni–Ni": 2.56}, "neighbours": {"Co": "5 Rh at 2.51 to 2.58 Å, 5 Ni (1 at 2.54, 2 at 2.56 and 2 at 2.61 Å) and 2 Co at 2.56 Å [cuboctahedron]", "Ni1": "6 Rh at 2.55 Å, 2 Ni at 2.56 Å and 4 Co at 2.61 Å [cuboctahedron]", "Ni2": "3 Co (1 at 2.54 and 2 at 2.56 Å), 3 Ni (1 at 2.56, 1 at 2.58 and 1 at 2.61 Å) and 6 Rh (4 at 2.58 and 2 at 2.60 Å) [cuboctahedron]", "Ni3": "4 Ni (1 at 2.58, 2 at 2.60 and 1 at 2.61 Å) and 8 Rh at 2.59 to 2.64 Å [cuboctahedron]", "Rh1": "8 Ni (4 at 2.59 and 4 at 2.60 Å) and 4 Rh at 2.60 Å [cuboctahedron]", "Rh2": "3 Co (1 at 2.51 and 2 at 2.54 Å), 6 Ni at 2.55 to 2.64 Å and 3 Rh (1 at 2.60 and 2 at 2.62 Å) [cuboctahedron]", "Rh3": "2 Co at 2.55 and 2.58 Å, 7 Ni at 2.55 to 2.62 Å and 3 Rh (1 at 2.60 and 2 at 2.62 Å) [cuboctahedron]"}, "lowest_mixture_of_other_formulas": [{"formula": "Ni4Rh", "space_group": "I4/m", "share_of_atoms": 0.521, "formation_energy_eV_per_atom": -0.002, "structure_is_from": "Alexandria"}, {"formula": "Co7Rh6", "space_group": "R-3m", "share_of_atoms": 0.309, "formation_energy_eV_per_atom": -0.029, "structure_is_from": "our own calculations"}, {"formula": "Rh", "share_of_atoms": 0.17}], "energy_above_that_mixture_meV_per_atom": 28}, "run_times": {"relaxation_and_ground_state": ["The learned potential PET-OMat, first guess at the structure, which DFT may not use (12 atoms): 13 s on 4 vCPUs (AMD EPYC).", "r²SCAN single point, 2 runs (12 atoms): 39 s (81 k-points, spin-polarised) and 39 s (300 k-points, light settings) on 4 vCPUs (Intel Xeon).", "r²SCAN single point, 61 runs (spin-polarised): from 9 s (12 atoms, 300 k-points, light settings) to 2.4 min (24 atoms, 200 k-points, light settings) on 16 vCPUs, summing to 51 min.", "r²SCAN relaxation, 3 runs (spin-polarised): from 43 s (12 atoms, 288 k-points, 6 steps) to 2.3 min (24 atoms, 140 k-points, 7 steps) on 16 vCPUs (Intel Xeon), summing to 4.1 min.", "r²SCAN single point with band energies, 2 runs (12 atoms, 735 k-points, bands at 212 k-points, spin-polarised): 61 to 70 s each on 16 vCPUs (Intel Xeon).", "Together these used 15 vCPU-hours."]}}